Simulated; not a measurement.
{"formula": "CdSnSbP", "space_group": "I2_12_12_1", "property": "refractive index and optical absorption", "method": {"name": "r²SCAN+rVV10 by independent particles, moved to HSE06's gap, without excitons, local fields, phonons or spin–orbit coupling", "program": "dft"}, "caution": "Some of these results are doubtful; see the notes after them.", "values": {"refractive_index_at_589_nm": null, "onset_of_direct_absorption_at_1_per_μm_eV": null}, "structure": {"cell": {"a": 6.127, "b": 6.264, "c": 12.297}, "sites": [["Cd", "4c", 0, 0.25, 0.1033], ["Sn", "4c", 0, 0.25, 0.6175], ["Sb", "4a", 0.2352, 0, 0.25], ["P", "4b", 0.25, 0.5161, 0]], "relaxed_in": "r²SCAN+rVV10", "starting_structure": "a calculated one from the Open Quantum Materials Database"}, "ground_state": {"method": "r²SCAN+rVV10", "program": "dft", "energy_above_hull_meV_per_atom": 44, "magnetic_order": "none"}, "notes_on_the_results": {"notes": ["The unshifted direct gap is under 0.15 eV. The dipoles grow as one over that gap, and a shift doesn't shrink them, so the absorption near the edge can be far too high. So none of the figures in these notes is given as a value.", "Optical spectrum by independent particles, in the DFT code with r²SCAN+rVV10, without excitons, local fields, phonons or spin–orbit coupling. Every transition is moved up by 0.30 eV, which makes the least direct gap 0.38 eV, as in HSE06. That is also its band gap.", "The transition across r²SCAN+rVV10's least direct gap, at Γ, is allowed: its Kane energy 2|p|²/m is 3.1 eV, as a mean over polarisations (9.4 along a, 0.00 along b and 0.00 along c). Another strong one lies only 0.08 eV higher, and isn't counted.", "Averaged over polarisations, absorption reaches 1 per μm (10⁴ cm⁻¹) at 0.49 eV, which is 0.11 eV above the band gap of 0.38 eV, and 10 per μm at 1.64 eV. At 589 nm (2.10 eV) it is 31 per μm.", "Some polarisation reaches 1 per μm at 0.41 eV, and at 0.54 eV all of them do, a spread of 0.14 eV. By axis, it is first reached at 0.41 eV along a, 0.49 eV along b and 0.54 eV along c.", "Up to 7 eV, the mean ε₂ has peaks of 11 at 2.2 eV and 16 at 4.2 eV.", "With the ions held, the mean permittivity is 14.01 in the static limit, for a long-wave index of 3.74 and a birefringence of 0.115. At 589 nm the mean refractive index is 3.91 (3.85 along a, 3.87 along b and 4.02 along c), with a birefringence of 0.176. That photon's energy lies above the direct gap, so the index there is the real part of a complex one, and can change fast with the wavelength. The mean index doesn't rise from 656 nm to 486, where it is 4.21 and 3.39, so it has no Abbe number.", "Sunlight (AM1.5G) offers 67.2 mA/cm² above the band gap of 0.38 eV, of which a film 500 nm thick on a mirror, with no reflection at its front, absorbs 64.3. With only the radiative loss of a perfect absorber with that gap, the film's efficiency would be 8.2%.", "The shift exceeds the gap that it corrects, so the strength of the absorption near the edge is uncertain. If p, d or f levels of Sb form a band edge, spin–orbit coupling mixes them, which can shrink the spread between polarisations.", "The remaining notes are on the crystal's structure and ground state.", "In r²SCAN+rVV10, a gap as narrow as this crystal's is often half the real one, or less."], "on_the_method": {"known_error": "Our tests don't cover a spectrum that fails its checks."}}, "run_times": {"this_property": ["HSE06 single point with band energies, 4 runs (8 atoms, 75 k-points): from 67 s to 86 s (both of those: bands at 4 k-points) on 16 vCPUs (AMD EPYC), summing to 5.0 min.", "r²SCAN+rVV10 single point with independent-particle optics, 2 runs (8 atoms, 245 k-points): 34 s (1 k-point for the optics, 11 empty bands) and 7.9 min (42 empty bands) on 4 vCPUs (AMD EPYC).", "Together these used 1.9 vCPU-hours."]}}